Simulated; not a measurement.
{"formula": "Y2Pd3Au2", "space_group": "C2/m", "property": "relaxed structure and formation energy", "method": {"name": "r²SCAN", "program": "dft", "known_error": "On alloys and other crystals with few anions or none in our tests, it missed measured formation enthalpies by 0.05 eV per atom and volumes by 1.5% on average. Its competing phases and elements may have used any of our builds. Put on one zero, their energies agreed within 0.13 meV per atom in nine of ten, but about one magnetic run in fifty ended in another state."}, "notes": ["A learned potential took the relaxation's first steps, and DFT finished it. No distortion of lower symmetry was looked for, except any that an order of spins or orbitals brings, so the crystal may be unstable against one.", "The values with spin–orbit coupling rest on a further run, with no atom moved. All the others leave it out.", "The hull is built from a list of measured and predicted phases of these elements, in the same method. Most of those were relaxed by a learned potential and then loosely by DFT, which in a few left the potential's cell as it was.", "In our tests the cohesive energies of 22 transition metals missed by 0.4 eV per atom on average, and a compound carries its elements' errors in proportion.", "The states at the Fermi level are averaged over about 0.1 eV.", "A label such as Pd1 counts that element's sites, in the structure's order.", "The formation energy is relative to hcp Y (ferromagnetic in r²SCAN, unlike the real metal; the moments lower that metal by about 40 meV per Y atom), fcc Pd (ferromagnetic in r²SCAN, unlike the real metal; the moments lower that metal by about 10 meV per Pd atom) and fcc Au.", "Our list of phases has no other structure of this formula, so none was compared."], "values": {"formation_energy_eV_per_atom": -0.858, "energy_above_hull_meV_per_atom": 55, "cohesive_energy_eV_per_atom": 4.77, "band_gap_eV": 0.0, "states_at_fermi_level_per_eV_per_atom": 0.34, "unenhanced_sommerfeld_coefficient_mJ_per_K2_per_mol_of_atoms": 0.8, "density_g_per_cm3": 11.26, "volume_Å3_per_atom": 18.78, "magnetic_order": "none", "formation_energy_with_spin_orbit_eV_per_atom": -0.862, "band_gap_with_spin_orbit_eV": 0.0, "states_at_fermi_level_with_spin_orbit_per_eV_per_atom": 0.34, "dimensions_of_bonding": 3, "is_polar": false, "nearest_neighbours_Å": {"Y–Pd": 2.85, "Pd–Au": 2.91}, "neighbours": {"Y": "6 Pd (3 at 2.85, 2 at 2.91 and 1 at 3.00 Å), 5 Au (1 at 2.98, 2 at 3.03 and 2 at 3.08 Å) and 1 Y at 3.51 Å", "Pd1": "4 Y at 2.85 Å, 6 Pd (4 at 2.93 and 2 at 3.02 Å) and 2 Au at 3.01 Å [cuboctahedron]", "Pd2": "4 Y (1 at 2.85, 2 at 2.91 and 1 at 3.00 Å), 5 Pd (2 at 2.88, 2 at 2.93 and 1 at 3.02 Å) and 3 Au (2 at 2.91 and 1 at 3.28 Å) [cuboctahedron]", "Au": "4 Pd (2 at 2.91, 1 at 3.01 and 1 at 3.28 Å), 3 Au (1 at 2.97 and 2 at 3.10 Å) and 5 Y (1 at 2.98, 2 at 3.03 and 2 at 3.08 Å) [cuboctahedron]"}, "lowest_mixture_of_other_formulas": [{"formula": "Y2Pd5Au", "space_group": "Pbam", "share_of_atoms": 0.686, "formation_energy_eV_per_atom": -0.907, "structure_is_from": "Alexandria"}, {"formula": "YAu2", "space_group": "I4/mmm", "share_of_atoms": 0.193, "formation_energy_eV_per_atom": -0.919, "structure_is_from": "the Materials Project"}, {"formula": "Y7Au10", "space_group": "Cmce", "share_of_atoms": 0.121, "formation_energy_eV_per_atom": -0.939, "structure_is_by_analogy": true}], "energy_above_that_mixture_meV_per_atom": 55}, "structure": {"cell": {"a": 9.583, "b": 4.028, "c": 6.841, "beta": 95.52}, "sites": [["Y", "4i", 0.4176, 0, 0.2598], ["Pd", "2a", 0, 0, 0], ["Pd", "4i", 0.2906, 0, 0.8657], ["Au", "4i", 0.1371, 0, 0.4152]], "relaxed_in": "r²SCAN", "before_relaxation": {"source": "a calculated one from the Alexandria database", "space_group": "C2/m", "cell": {"a": 9.642, "b": 4.078, "c": 6.885, "beta": 95.78}, "sites": [["Y", "4i", 0.4181, 0, 0.2598], ["Pd", "2a", 0, 0, 0], ["Pd", "4i", 0.2904, 0, 0.8648], ["Au", "4i", 0.1374, 0, 0.4169]]}}, "notes_on_the_results": {"notes": ["No lower state came from starting with parallel spins."]}, "run_times": {"relaxation_and_ground_state": ["The learned potential PET-MAD, first guess at the structure, which DFT may not use (7 atoms): 11 s on 4 vCPUs (AMD EPYC).", "r²SCAN single point, 4 runs (7 atoms): from 10 s (240 k-points, light settings) to 20 s (240 k-points, spin-polarised, light settings) on 4 vCPUs, summing to 57 s.", "r²SCAN single point (7 atoms, 768 k-points): 12 s on 16 vCPUs (AMD EPYC).", "r²SCAN relaxation (7 atoms, 300 k-points, 6 steps): 10 s on 16 vCPUs (AMD EPYC).", "r²SCAN single point with band energies (7 atoms, 360 k-points, bands at 465 k-points): 13 s on 16 vCPUs (AMD EPYC).", "r²SCAN single point with density of states (7 atoms, 162 k-points, 1,296-point k-mesh for the density of states): 8 s on 16 vCPUs (AMD EPYC).", "r²SCAN+SOC single point with density of states (7 atoms, 162 k-points, 1,296-point k-mesh for the density of states): 30 s on 16 vCPUs (AMD EPYC).", "Together these used 24 vCPU-minutes."]}}